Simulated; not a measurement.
{"formula": "Ba4SnP4", "space_group": "P4_2/nmc", "property": "electric field gradients and quadrupole couplings", "method": {"name": "r²SCAN+rVV10", "program": "dft", "known_error": "In our tests on 74 crystals, 83 quadrupole couplings of various elements lay typically 10% from the measured ones, and within 25% four times in five, though small ones can be far off."}, "notes": ["The gradients are for atoms at rest. Vzz is the tensor's principal value of largest size. A coupling is the size of eQVzz/h, for the isotope's tabulated quadrupole moment Q (Stone, IAEA, INDC(NDS)-0833, 2021).", "Spin–orbit coupling is left out, which can move the gradients at and beside Sn. In our tests it moved some heavy elements' by next to nothing, and Bi's in Bi₂Se₃ by over half."], "caution": "The crystal's structure or ground state is in some doubt; see the notes after the results.", "values": {"sites": {"Ba": {"Vzz_1e21_V_per_m2": -6.24, "asymmetry": 0.51, "Vzz_axis": "at right angles to c", "isotope": "137Ba", "quadrupole_coupling_size_MHz": 35.6, "highest_NQR_line_MHz": 18.6}, "Sn": {"Vzz_1e21_V_per_m2": 0.021, "asymmetry": 0.0}, "P": {"Vzz_1e21_V_per_m2": 8.6, "asymmetry": 0.29}}}, "structure": {"origin_choice": 2, "cell": {"a": 9.259, "c": 6.888}, "sites": [["Ba", "8g", 0.25, 0.021, 0.5767], ["Sn", "2a", 0.75, 0.25, 0.75], ["P", "8g", 0.25, 0.5231, 0.0434]], "relaxed_in": "r²SCAN+rVV10", "starting_structure": "a calculated one from the Alexandria database"}, "ground_state": {"method": "r²SCAN+rVV10", "program": "dft", "energy_above_hull_meV_per_atom": 32, "magnetic_order": "none"}, "notes_on_the_results": {"notes": ["The remaining notes are on the crystal's structure and ground state.", "At its size, the gap in r²SCAN+rVV10 is typically 20 to 40% too narrow, by our tests, and can be under half the real one."]}, "run_times": {"this_property": ["r²SCAN+rVV10 single point with electric field gradients (18 atoms, 72 k-points): 31 s on 4 vCPUs (AMD EPYC)."]}}